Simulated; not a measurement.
{"formula": "Ca2Pd2Au5In", "space_group": "P4/mbm", "property": "Bader charges", "method": {"name": "r²SCAN, with Bader's analysis of the density", "program": "our DFT code", "known_error": "In our tests on over 100 crystals, our DFT code's and VASP's mean charges of an element differed by 0.01 e in the median, and by about 0.3 e at most, in perchlorates, where our DFT code's match a calculation with all the electrons."}, "notes": ["Sites are numbered by element in the order of the structure's list, and are given only where an element's atoms differ by 0.05 e or more.", "A Bader charge is not an oxidation state: in a salt it's usually smaller, and in an alloy it also counts how the atoms share the space.", "Our own script averages the atoms' charges, and gives any maximum of the density on a bond between two like atoms of a non-metal or metalloid to those atoms.", "Electrons between the atoms, as in an electride, count as an atom's unless the density has a maximum there.", "The values leave out spin–orbit coupling."], "structure": {"cell": {"a": 9.76, "c": 4.159}, "sites": [["Ca", "4g", 0.1716, 0.6716, 0], ["Pd", "4g", 0.3731, 0.8731, 0], ["Au", "2c", 0, 0.5, 0.5], ["Au", "8j", 0.0616, 0.2029, 0.5], ["In", "2a", 0, 0, 0]], "relaxed_in": "r²SCAN", "starting_structure": "a calculated one from the Alexandria database"}, "values": {"mean_charges_e": {"Ca": 1.45, "Pd": -0.34, "Au": -0.57, "In": 0.63}, "charges_of_unlike_sites_e": {"Au1": -0.47, "Au2": -0.59}, "mean_basin_volumes_Å3": {"Ca": 13.2, "Pd": 18.0, "Au": 23.3, "In": 19.1}}, "ground_state": {"method": "r²SCAN", "program": "our DFT code", "energy_above_hull_meV_per_atom": 65, "magnetic_order": "none"}, "run_times": {"this_property": ["Our DFT code, r²SCAN single point with Bader charges (20 atoms, 216 k-points): 14 s on 16 vCPUs (AMD EPYC)."]}}